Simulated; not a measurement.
{"formula": "NbO(PO4)", "space_group": "P4/n", "property": "band gap's change with temperature", "method": {"name": "the non-adiabatic theory of Allen, Heine and Cardona, with r²SCAN's electrons and harmonic phonons from displaced atoms in a supercell", "program": "VASP 6.6.1, with our DFT code for the Born charges, the electronic permittivity and the expansion's effect on the gap; UPET 0.3.1 for the learned potentials; phonopy 4.13.0 to test the phonons; and our own scripts for the force constants, the longest polar waves, Fröhlich's estimate and the expansion", "known_error": "In our tests on tetrahedral group IV, III–V and II–VI semiconductors, 12 slopes near 300 K were typically 12% off measurement, mostly too gentle, and 15 zero-point shifts 40% off (most against the values in Miglio et al., arXiv:2011.12765), mostly too large in size, but other crystals may err far more: in LiH the method missed nearly all of the gap's measured fall from 0 to 300 K."}, "notes": ["Each shift, and each change of the cell, is from the static crystal, whose atoms are at rest. A band edge's shift is positive upward in energy. The edges' wave vectors are the ground state's, and a real or warm crystal may order its valleys otherwise. Excitons, spin–orbit coupling and the phonons' anharmonicity are left out.", "The thermal expansion is by the quasi-harmonic approximation to first order, in the learned potential PET-MAD, on a structure that the potential relaxed and DFT didn't. Its strains are put on the cell that is given, and DFT gives their effect on the gap.", "Such potentials' expansions are typically 10 to 20% off measurement, and sometimes far more, and they often err on which axis expands more.", "The phonons were calculated in one supercell, of 56 atoms and with one wave vector for its electrons, and interpolated to a mesh of 12×12×18, with a correction for longer polar waves.", "A broadening of the levels by 20 meV leaves the polar phonons' part of the slope unsure by about 20%, and usually too steep.", "Fröhlich's binding, αħω, is what the field of the polar phonons alone would give a carrier at its band edge, and is only for comparison. Its mass is the square of the mean of √m over directions and over the edge's bands, a polar phonon's energy from the edge.", "The remaining notes are on the crystal's structure and ground state.", "In a wide-gap oxide of Ti, V, Nb, Ta, Mo or W, the gap in r²SCAN is typically 0 to 15% below the measured edge of absorption, by our tests."], "caution": "Some of these results are doubtful; see the notes after them.", "values": {"slope_at_300_K_meV_per_K": null, "zero_point_shift_meV": null, "shift_at_300_K_meV": null, "change_from_0_to_300_K_meV": null, "band_gap_at_300_K_in_r²SCAN_eV": null, "by_vibrations_at_a_fixed_lattice": {"slope_at_300_K_meV_per_K": -0.68, "zero_point_shift_meV": -662, "shift_at_300_K_meV": -773}, "valence_edge_at_a_fixed_lattice": {"at": "Γ", "slope_at_300_K_meV_per_K": 0.41, "zero_point_shift_meV": 316, "shift_at_300_K_meV": 385}, "conduction_edge_at_a_fixed_lattice": {"at": "M", "slope_at_300_K_meV_per_K": -0.27, "zero_point_shift_meV": -346, "shift_at_300_K_meV": -388}, "frohlich_coupling": {"hole": 3.2, "electron": 3.3}, "frohlich_binding_meV": {"hole": 297, "electron": 309}, "frohlich_mass_m_e": {"hole": 2.3, "electron": 2.6}, "mean_electronic_permittivity": 3.8, "mean_static_permittivity": 10.9, "mean_polar_phonon_meV": 94, "mean_phonon_meV": 61, "rms_displacement_along_one_axis_pm": {"O": {"0 K": 5.9, "300 K": 9.6}, "P": {"0 K": 3.9, "300 K": 7.0}, "Nb": {"0 K": 3.2, "300 K": 6.4}}}, "structure": {"origin_choice": 2, "cell": {"a": 6.419, "c": 4.103}, "sites": [["Nb", "2c", 0.25, 0.25, 0.2813], ["P", "2a", 0.25, 0.75, 0], ["O", "2c", 0.25, 0.25, 0.7098], ["O", "8g", 0.0561, 0.7302, 0.786]], "relaxed_in": "r²SCAN", "starting_structure": "a measured one from the Crystallography Open Database"}, "ground_state": {"method": "r²SCAN", "program": "our DFT code", "energy_above_hull_meV_per_atom": 0, "band_gap_eV": 3.82, "magnetic_order": "none"}, "notes_on_the_results": {"notes": ["Relaxed again for the vibrations, in the same cell, the atoms move by up to 0.03 Å.", "The crystal distorts, or has imaginary modes at rest or under a slight strain, in the learned potential PET-OMAD, which relaxes the structure in place of DFT.", "The expansion changes the volume by +0.78% at 0 K and +1.37% at 300 K, by which temperature it has changed a by +0.36% and c by +0.64%.", "That would move the gap by −36 meV at 0 K and −50 meV at 300 K, with a slope of −0.075 meV/K.", "A check by a second learned potential gave no usable result.", "With that expansion the gap's shifts at 0 and 300 K would be −698 and −823 meV, with a slope of −0.759 meV/K. Those totals are too unsure to be among the values, and the shifts at a fixed lattice aren't those of a real crystal.", "Halving that mesh moves the shifts at 0 and 300 K by 0 and 16 meV, and the slope by 0.07 meV/K.", "Another valley lies close to the valence edge, and may shift differently.", "A few long sound waves come out imaginary or next to zero from the interpolation, and the imaginary ones are left out.", "In VASP's runs for the vibrations, the gap between the wave vectors of the ground state's edges is 3.78 eV before any shift."]}, "run_times": {"this_property": ["Our DFT code, r²SCAN single point, 5 runs (14 atoms): from 7 s (54 k-points) to 10 s (216 k-points) on 4 vCPUs (AMD EPYC), summing to 46 s.", "Our DFT code, r²SCAN DFPT permittivity and Born charges with their ground state (14 atoms, 54 k-points, further k-points of its own for the field's response): 10 s on 16 vCPUs (AMD EPYC).", "The learned potential PET-OMAD, relaxation, and quasi-harmonic phonons in supercells (14-atom unit cell): 95 s on 4 vCPUs (Intel Xeon).", "The learned potential PET-MAD, relaxation, and quasi-harmonic phonons in supercells (14-atom unit cell): 2.1 min on 4 vCPUs (Intel Xeon).", "Our DFT code, r²SCAN single point with band energies, 4 runs (14 atoms, bands at 27 k-points): from 7 s (54 k-points) to 8 s (48 k-points) on 4 vCPUs (AMD EPYC), summing to 30 s.", "The learned potential PET-OMat, relaxation, and quasi-harmonic phonons in supercells (14-atom unit cell): 1.9 min on 4 vCPUs (AMD EPYC).", "Our DFT code, r²SCAN single point with band energies, 2 runs (14 atoms, 54 k-points, bands at 20 k-points): 7 to 12 s each on 4 vCPUs (AMD EPYC)."]}}